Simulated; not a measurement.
{"material": "amorphous Al₀.₇Si₀.₃O₁N₀.₄₃ on GaN", "family": "amorphous insulators on GaN and silicon carbide", "design": {"channel": "GaN", "host": "Al", "guest": "Si", "share": 0.3, "nitrogen": 0.3}, "what": "one cell of amorphous Al₀.₇Si₀.₃O₁N₀.₄₃", "formula": "Al37N23O53Si16", "method": "Quenched from the melt with the learned potential PET-MAD, which also gave the vibrations, and relaxed with its cell in r²SCAN (our DFT code). The gap with vibrations is from one snapshot, so its difference from the gap at rest is noisy. A gap is at Γ. It passes over one filled level for every 20 anions, and up to as many empty ones that are spread over fewer than ten atoms. The optical permittivity is from r²SCAN in VASP.", "check_against_measurements": {"summary": "Barriers for holes were compared with 18 photoemission values from three groups, mostly of simple oxides on GaN. A change of insulator within one group's values was 0.63 eV off, against 1.03 eV for predicting no change, but among the metal oxides alone it was hardly better than predicting no change. Barriers for electrons failed the same check (1.6 eV off, no better than no change), and oxynitrides, the interface's own dipole and the other properties are unchecked.", "properties": {"barrier for holes": {"bar": "missed, with an error in a change of 0.63 eV, where 0.5 was allowed and predicting no change gives 1.03", "least_change_taken_as_resolved": "0.65 eV"}}, "failed": {"barrier for electrons": "an error in a change of 1.63 eV, against a bar of 0.50 and 1.60 for predicting no change"}}, "known_limit": "Against 12 measured cases on GaN and SiC, ten of this method's conduction edges were within about 0.8 eV, as often high as low. MgO's was about 3 eV too low, and that of an oxide of Al and Ti 1.5 eV too high. So a change in the barrier for electrons between insulators was no better than predicting none.", "caveats": ["By our own rule, a cell is partly crystallised if its cations' strongest Bragg peak is over half a perfect crystal's. Glassy ones have 0.15 to 0.4 of it, and some lie between.", "The hybrid's gaps of these glasses can miss those of real films by about 2 eV either way. Silica's is 9.9 eV against a measured 8.9 (Afanas'ev and Stesmans, 2000), and MgO's barriers on GaN are 2.3 eV for holes and 0.1 for electrons, against a measured 1.2 and 2.8 (Supardan and colleagues, 2019)."], "quench_ps": 13.8, "partly_crystallised": false, "gap_ev": {"r2scan": 3.74, "hse06": 4.685, "dielectric_dependent_pbe0": 6.253, "dielectric_dependent_pbe0_with_vibrations": 6.023}, "cations": {"Al": {"anions_around": 4.27, "median_bond_angstrom": 1.831}, "Si": {"anions_around": 3.938, "median_bond_angstrom": 1.674}}, "largest_force_left_ev_angstrom": 0.046, "structure_from_learned_potential": {"lattice_angstrom": [[11.74, 0.0, 0.0], [0.0, 11.74, 0.0], [0.0, 0.0, 11.74]], "sites_fractional": [["Al", 0.724, 0.9945, 0.316], ["Si", 0.4597, 0.1275, 0.0443], ["Al", 0.6585, 0.9601, 0.0965], ["O", 0.0193, 0.0335, 0.954], ["O", 0.2055, 0.2451, 0.2827], ["Si", 0.8599, 0.2961, 0.0221], ["Al", 0.0779, 0.4973, 0.6151], ["O", 0.9828, 0.4257, 0.7391], ["Al", 0.2486, 0.6068, 0.4172], ["O", 0.2396, 0.0452, 0.1713], ["O", 0.1357, 0.4481, 0.0695], ["Al", 0.5061, 0.9662, 0.6543], ["O", 0.4965, 0.239, 0.3743], ["O", 0.7528, 0.2823, 0.9355], ["Al", 0.295, 0.593, 0.6391], ["N", 0.5972, 0.1761, 0.7957], ["Al", 0.0822, 0.9009, 0.8769], ["O", 0.5355, 0.2579, 0.0034], ["N", 0.8274, 0.773, 0.5934], ["O", 0.4677, 0.4793, 0.4182], ["O", 0.7629, 0.0347, 0.1748], ["N", 0.5949, 0.3372, 0.591], ["Si", 0.1995, 0.3507, 0.9996], ["Al", 0.7676, 0.9189, 0.5822], ["Si", 0.0318, 0.168, 0.0087], ["N", 0.7966, 0.1295, 0.3608], ["O", 0.8412, 0.0692, 0.8059], ["Al", 0.8652, 0.985, 0.9317], ["O", 0.9247, 0.847, 0.9075], ["Si", 0.494, 0.111, 0.4142], ["N", 0.1647, 0.2171, 0.047], ["N", 0.6602, 0.9826, 0.6729], ["Al", 0.1689, 0.5483, 0.1755], ["N", 0.7948, 0.2242, 0.5902], ["O", 0.9523, 0.6141, 0.8938], ["O", 0.5188, 0.8026, 0.4398], ["Al", 0.9349, 0.4533, 0.2068], ["N", 0.356, 0.8034, 0.9503], ["O", 0.2707, 0.9069, 0.5837], ["O", 0.3636, 0.6404, 0.5125], ["O", 0.7524, 0.2945, 0.1538], ["O", 0.196, 0.4922, 0.7072], ["Al", 0.2941, 0.3989, 0.7659], ["Al", 0.4992, 0.6521, 0.4435], ["O", 0.7728, 0.9031, 0.4252], ["O", 0.5349, 0.0983, 0.5452], ["Si", 0.0899, 0.2293, 0.561], ["Al", 0.3635, 0.9442, 0.8707], ["Al", 0.2465, 0.0238, 0.5025], ["Si", 0.2433, 0.1822, 0.1671], ["Al", 0.4273, 0.734, 0.8244], ["Al", 0.9241, 0.691, 0.234], ["Si", 0.243, 0.7443, 0.0092], ["O", 0.571, 0.0185, 0.3442], ["O", 0.4026, 0.0615, 0.7054], ["Si", 0.4382, 0.1585, 0.7957], ["O", 0.0692, 0.8342, 0.7295], ["O", 0.8441, 0.668, 0.361], ["O", 0.0229, 0.8039, 0.4953], ["O", 0.161, 0.592, 0.5322], ["Al", 0.2216, 0.8443, 0.7036], ["N", 0.3947, 0.2878, 0.7617], ["O", 0.986, 0.6138, 0.659], ["Al", 0.6361, 0.1839, 0.6297], ["Al", 0.9798, 0.7605, 0.6334], ["N", 0.7805, 0.5251, 0.2102], ["O", 0.8182, 0.5038, 0.53], ["N", 0.5933, 0.4188, 0.8376], ["Al", 0.5305, 0.871, 0.3119], ["Al", 0.1036, 0.8297, 0.3737], ["O", 0.8822, 0.6871, 0.0791], ["Al", 0.6862, 0.0354, 0.818], ["Al", 0.6681, 0.3986, 0.2251], ["N", 0.6915, 0.396, 0.3804], ["O", 0.646, 0.6203, 0.4845], ["N", 0.2443, 0.4889, 0.3062], ["N", 0.7503, 0.5765, 0.7476], ["O", 0.2148, 0.7332, 0.3396], ["Si", 0.8625, 0.1424, 0.4818], ["N", 0.9723, 0.2692, 0.9189], ["Si", 0.6466, 0.555, 0.8459], ["O", 0.3367, 0.3869, 0.003], ["Al", 0.506, 0.3906, 0.7085], ["Al", 0.8962, 0.1409, 0.6899], ["N", 0.1076, 0.7764, 0.9766], ["Si", 0.0373, 0.3138, 0.8019], ["Si", 0.6246, 0.2911, 0.8895], ["O", 0.1777, 0.9584, 0.379], ["O", 0.5417, 0.6443, 0.8376], ["Al", 0.9019, 0.5535, 0.7695], ["O", 0.5297, 0.0333, 0.1081], ["Al", 0.2951, 0.9812, 0.2877], ["Al", 0.7505, 0.6313, 0.6013], ["O", 0.0037, 0.372, 0.3012], ["Al", 0.4111, 0.492, 0.2814], ["N", 0.0372, 0.2145, 0.6968], ["Al", 0.745, 0.369, 0.5334], ["O", 0.459, 0.8703, 0.7658], ["O", 0.9936, 0.1862, 0.471], ["N", 0.3828, 0.2127, 0.1343], ["O", 0.8896, 0.4401, 0.0511], ["Al", 0.7507, 0.5467, 0.3897], ["O", 0.4358, 0.6441, 0.2933], ["O", 0.2986, 0.7132, 0.7328], ["Al", 0.8192, 0.1688, 0.2127], ["O", 0.3655, 0.0533, 0.4034], ["O", 0.6461, 0.864, 0.2174], ["O", 0.9793, 0.8178, 0.2877], ["O", 0.1714, 0.3481, 0.8581], ["N", 0.4073, 0.0856, 0.9194], ["Si", 0.441, 0.338, 0.0871], ["O", 0.0229, 0.5809, 0.212], ["O", 0.7069, 0.5677, 0.9765], ["N", 0.7142, 0.9698, 0.9548], ["Al", 0.5494, 0.3606, 0.4421], ["O", 0.4, 0.4981, 0.7008], ["O", 0.2018, 0.1553, 0.5447], ["Al", 0.8778, 0.7945, 0.4349], ["O", 0.2194, 0.9412, 0.8237], ["Si", 0.9706, 0.727, 0.9648], ["O", 0.388, 0.8708, 0.2491], ["N", 0.5105, 0.422, 0.1778], ["Al", 0.3311, 0.7328, 0.237], ["O", 0.1126, 0.3643, 0.5176], ["N", 0.2598, 0.6621, 0.1211], ["Si", 0.8024, 0.5585, 0.0702], ["Al", 0.1431, 0.3633, 0.3498], ["N", 0.9273, 0.1925, 0.1045], ["O", 0.8817, 0.0308, 0.5757]]}, "structure_after_r2scan": {"lattice_angstrom": [[11.452, -0.136, 0.035], [-0.136, 11.65, -0.07], [0.035, -0.07, 12.063]], "sites_fractional": [["Al", 0.732, 0.9935, 0.3081], ["Si", 0.4619, 0.1291, 0.0462], ["Al", 0.6642, 0.965, 0.0913], ["O", 0.0188, 0.0304, 0.9459], ["O", 0.1961, 0.242, 0.2741], ["Si", 0.8771, 0.3018, 0.0065], ["Al", 0.0714, 0.4968, 0.6119], ["O", 0.9798, 0.4248, 0.738], ["Al", 0.2414, 0.6032, 0.4153], ["O", 0.2295, 0.0405, 0.1694], ["O", 0.1349, 0.4446, 0.0688], ["Al", 0.4802, 0.9684, 0.6455], ["O", 0.5046, 0.2395, 0.3723], ["O", 0.7519, 0.2867, 0.9503], ["Al", 0.2959, 0.5919, 0.6343], ["N", 0.6001, 0.1789, 0.801], ["Al", 0.0862, 0.8981, 0.8668], ["O", 0.5394, 0.2624, 0.0077], ["N", 0.8222, 0.7791, 0.5958], ["O", 0.4618, 0.4779, 0.4206], ["O", 0.7643, 0.0479, 0.1707], ["N", 0.5911, 0.3277, 0.5927], ["Si", 0.2045, 0.3523, 0.9991], ["Al", 0.7577, 0.9221, 0.5773], ["Si", 0.0344, 0.1646, 0.0004], ["N", 0.8109, 0.1253, 0.3574], ["O", 0.8413, 0.0634, 0.796], ["Al", 0.8643, 0.9776, 0.9167], ["O", 0.926, 0.8394, 0.8938], ["Si", 0.4966, 0.1097, 0.4063], ["N", 0.171, 0.214, 0.0385], ["N", 0.6467, 0.9928, 0.6657], ["Al", 0.1568, 0.5443, 0.1771], ["N", 0.7972, 0.2194, 0.5863], ["O", 0.9644, 0.6076, 0.8965], ["O", 0.5246, 0.8003, 0.4263], ["Al", 0.9082, 0.4323, 0.2109], ["N", 0.3603, 0.8027, 0.9518], ["O", 0.3134, 0.9192, 0.5862], ["O", 0.3578, 0.6445, 0.51], ["O", 0.7775, 0.3192, 0.1929], ["O", 0.1954, 0.4859, 0.6962], ["Al", 0.296, 0.404, 0.7636], ["Al", 0.4954, 0.6531, 0.4442], ["O", 0.7672, 0.9022, 0.4231], ["O", 0.5201, 0.0932, 0.5367], ["Si", 0.1007, 0.2272, 0.5594], ["Al", 0.3683, 0.9444, 0.8783], ["Al", 0.2573, 0.0211, 0.495], ["Si", 0.2396, 0.1792, 0.1626], ["Al", 0.4261, 0.7363, 0.825], ["Al", 0.898, 0.667, 0.2415], ["Si", 0.2442, 0.7466, 0.0131], ["O", 0.5756, 0.0188, 0.338], ["O", 0.4025, 0.0743, 0.7123], ["Si", 0.4391, 0.1646, 0.8049], ["O", 0.0793, 0.8432, 0.7165], ["O", 0.8327, 0.6565, 0.3788], ["O", 0.0202, 0.8023, 0.4932], ["O", 0.1527, 0.5906, 0.5283], ["Al", 0.2389, 0.8522, 0.6993], ["N", 0.3959, 0.2943, 0.7743], ["O", 0.9879, 0.6196, 0.664], ["Al", 0.6299, 0.1692, 0.6293], ["Al", 0.98, 0.7654, 0.6299], ["N", 0.7796, 0.5429, 0.1999], ["O", 0.811, 0.5039, 0.5577], ["N", 0.6012, 0.42, 0.8359], ["Al", 0.5339, 0.8699, 0.3031], ["Al", 0.0937, 0.8208, 0.3687], ["O", 0.8875, 0.6882, 0.0726], ["Al", 0.6799, 0.0332, 0.814], ["Al", 0.6702, 0.4171, 0.2395], ["N", 0.6914, 0.4077, 0.3927], ["O", 0.6323, 0.6219, 0.5154], ["N", 0.2373, 0.4854, 0.3045], ["N", 0.7546, 0.5922, 0.7634], ["O", 0.2081, 0.7269, 0.3369], ["Si", 0.8681, 0.1385, 0.4798], ["N", 0.9785, 0.2641, 0.9075], ["Si", 0.647, 0.5598, 0.8531], ["O", 0.3438, 0.3903, 0.012], ["Al", 0.5108, 0.3895, 0.7108], ["Al", 0.8994, 0.1374, 0.6836], ["N", 0.1111, 0.7827, 0.9724], ["Si", 0.0441, 0.3162, 0.7955], ["Si", 0.6273, 0.2941, 0.892], ["O", 0.1783, 0.9486, 0.382], ["O", 0.538, 0.6447, 0.8421], ["Al", 0.9068, 0.5574, 0.7733], ["O", 0.5309, 0.0335, 0.1061], ["Al", 0.2898, 0.9775, 0.2807], ["Al", 0.7435, 0.6409, 0.6238], ["O", 0.9899, 0.3617, 0.3044], ["Al", 0.4062, 0.487, 0.2859], ["N", 0.0458, 0.2158, 0.6923], ["Al", 0.7443, 0.3632, 0.5425], ["O", 0.4545, 0.8746, 0.7668], ["O", 0.0051, 0.1761, 0.4727], ["N", 0.3844, 0.2112, 0.1371], ["O", 0.8912, 0.4412, 0.0455], ["Al", 0.7415, 0.5498, 0.4323], ["O", 0.4318, 0.64, 0.2952], ["O", 0.3, 0.7133, 0.7278], ["Al", 0.8329, 0.1789, 0.2162], ["O", 0.3641, 0.0552, 0.3875], ["O", 0.6539, 0.8678, 0.211], ["O", 0.9622, 0.8014, 0.2923], ["O", 0.1758, 0.3596, 0.8601], ["N", 0.4085, 0.0887, 0.9241], ["Si", 0.4456, 0.339, 0.0938], ["O", 0.0096, 0.5669, 0.2168], ["O", 0.7025, 0.5691, 0.9801], ["N", 0.7112, 0.9669, 0.9478], ["Al", 0.5456, 0.3609, 0.4491], ["O", 0.4052, 0.4994, 0.6947], ["O", 0.2145, 0.1521, 0.5431], ["Al", 0.8708, 0.792, 0.4361], ["O", 0.2272, 0.9434, 0.8207], ["Si", 0.9735, 0.7259, 0.9626], ["O", 0.3864, 0.8677, 0.2442], ["N", 0.5132, 0.4232, 0.1864], ["Al", 0.3276, 0.727, 0.2373], ["O", 0.1143, 0.3619, 0.5131], ["N", 0.2504, 0.6634, 0.1216], ["Si", 0.807, 0.5605, 0.0635], ["Al", 0.1336, 0.358, 0.3461], ["N", 0.9298, 0.2007, 0.0942], ["O", 0.8818, 0.0272, 0.5719]]}, "run_times": ["r²SCAN and HSE06 on the channel's crystal in our DFT code (4 atoms): 11 s on 16 vCPUs (Intel Xeon).", "melt, quench and vibrations of the glass with PET-MAD, 6 runs (129 atoms): 1,195 to 3,846 s each on 4 vCPUs (AMD EPYC, Intel Xeon).", "r²SCAN relaxation of the glass in our DFT code, 6 runs (129 atoms): 140 to 285 s each on 16 vCPUs (AMD EPYC, Intel Xeon).", "levels of the glass in our DFT code, once with HSE06 and twice with dielectric-dependent PBE0, 6 runs (129 atoms): 256 to 453 s each on 16 vCPUs (AMD EPYC, Intel Xeon).", "melt and quench of the insulator on the channel with PET-MAD, 10 runs (305 atoms): 853 to 3,348 s each on 16 vCPUs (AMD EPYC, Intel Xeon).", "r²SCAN relaxation of the stack in our DFT code, 10 runs (395 atoms): 332 to 582 s each on 16 vCPUs (AMD EPYC, Intel Xeon)."]}